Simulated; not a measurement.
{"formula": "LiIn(SeO4)2", "space_group": "C2/m", "property": "effective masses", "method": {"name": "r²SCAN without spin–orbit coupling or phonons, as the bare bands' conductivity masses, averaged over each edge's carriers at 300 K", "program": "The DFT code and BoltzTraP2 26.3.1", "known_error": "In our tests against HSE06 with spin–orbit coupling, r²SCAN's mean masses were 8% off for the electrons of 12 semiconductors and 13% off for the holes of nine, which were mostly too light."}, "notes": ["A carrier's mass is the harmonic mean over directions.", "The distance to the next band is the least at one k-point, among the states within 0.1 eV of the edge.", "Coordinates of k are in the reciprocal axes of the conventional cell.", "The remaining notes are on the crystal's structure and ground state.", "The gap in r²SCAN is typically 20 to 30% too narrow, by our tests."], "structure": {"cell": {"a": 8.307, "b": 5.544, "c": 6.729, "beta": 92.14}, "sites": [["Li", "2a", 0, 0, 0], ["In", "2c", 0, 0, 0.5], ["Se", "4i", 0.3498, 0, 0.2501], ["O", "4i", 0.2367, 0, 0.052], ["O", "4i", 0.253, 0, 0.4606], ["O", "8j", 0.0305, 0.2584, 0.7428]], "relaxed_in": "r²SCAN", "starting_structure": "a calculated one, made by putting other elements into a structure from the Materials Project or the Crystallography Open Database and relaxing it with the learned potential PET-OMat"}, "values": {"electron_mass_mₑ": 0.52, "electron_masses_by_direction_mₑ": {"along b": 0.37, "at 10° from a": 0.58, "at 10° from the normal to the ab plane": 0.72}, "electron_density_of_states_mass_mₑ": 0.52, "effective_density_of_conduction_states_at_300_K_per_cm3": 9.5e+18, "conduction_bottom_at": "Γ", "distance_to_the_next_conduction_band_eV": 1.8, "hole_mass_mₑ": 3.0, "hole_masses_by_direction_mₑ": {"along b": 1.4, "at 9° from the normal to the ab plane": 5.2, "at 9° from a": 8.1}, "hole_density_of_states_mass_mₑ": 4.3, "effective_density_of_valence_states_at_300_K_per_cm3": 2.3e+20, "valence_top_at": "zone-boundary point k = (1, 0, 0)", "distance_to_the_next_valence_band_eV": 0.25}, "ground_state": {"method": "r²SCAN", "program": "dft", "energy_above_hull_meV_per_atom": 5, "magnetic_order": "none"}, "run_times": {"this_property": ["r²SCAN single point with band energies (12 atoms, 60 k-points, bands at 101 k-points): 17 s on 4 vCPUs (Intel Xeon).", "r²SCAN single point with band energies, 4 runs (12 atoms, 60 k-points): from 4 s (bands at 254 k-points) to 27 s (bands at 295 k-points) on 16 vCPUs, summing to 54 s.", "BoltzTraP2, band interpolation and Boltzmann transport (12 atoms, 4 bands, 614 irreducible k-points): 7 s on 4 vCPUs (AMD EPYC).", "Together these used 16 vCPU-minutes."]}}